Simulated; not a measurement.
{"formula": "CaMgZnGa", "space_group": "F-43m", "property": "orbital make-up of the electronic states", "method": {"name": "r²SCAN, with Löwdin's projections of the states", "program": "our DFT code", "known_error": "In our tests on 61 crystals, our DFT code and VASP agreed within 0.05 eV on a centre and 1 point on a share nine times in ten, but another choice of orbitals often changes a share by 10 to 60% of itself, and typically moves a centre by 0.1 eV, or by 0.3 for an early metal's d and 0.7 for a metal's p."}, "notes": ["Our DFT code projects the states on free atoms' orbitals, made orthogonal by Löwdin's method, and our own script averages over energy, so counts and shares are approximate.", "A shell's centre is the mean energy of the middle 80% of its filled states, over all its element's atoms, and its marks are the means around their 10% and 90% points. Its count includes its share of the bonds, so a formally empty shell has one too.", "In our tests against measurement (in arXiv:1505.05245 and arXiv:2007.11150), r²SCAN put the d states of Zn and Cd 1.6 to 3.2 eV too high.", "Energies are from the Fermi level, and states are counted down to −17 eV. A shell may have gaps between its marks, so its centre is a mean and needn't be a level. Weight in a distant band can pull a mark far out, and the centre too.", "Densities of states are of both spins, and are converged to about 5%, except beside narrow peaks and in dips. Those at the Fermi level are averaged over about 0.1 eV, so beside a steep edge they take in its tail.", "The rest of the states lies in shells that aren't named, such as most elements' outer s, or in no orbital, as between the atoms. Most metals' empty p shells aren't projected on, so their neighbours' counts and shares take in part of that weight.", "The empty d shell of Ca is projected on for the shares, and not for the counts.", "The d shell of Ca is wide enough to take in part of the neighbours' states, so its weight at the Fermi level can be too high."], "structure": {"cell": {"a": 6.902}, "sites": [["Ca", "4a", 0, 0, 0], ["Mg", "4b", 0.5, 0.5, 0.5], ["Zn", "4c", 0.25, 0.25, 0.25], ["Ga", "4d", 0.75, 0.75, 0.75]], "relaxed_in": "r²SCAN", "starting_structure": "a calculated one from the Alexandria database"}, "values": {"filled_shells": {"Zn 3d": {"electrons_per_atom": 10.0, "centre_eV": -7.51, "lower_mark_eV": -7.6, "upper_mark_eV": -7.4}, "Ga 4s": {"electrons_per_atom": 1.6, "centre_eV": -6.15, "lower_mark_eV": -7.8, "upper_mark_eV": -3.2}, "Ga 4p": {"electrons_per_atom": 3.5, "centre_eV": -2.0, "lower_mark_eV": -4.8, "upper_mark_eV": -0.6}}, "states_at_the_fermi_level_per_eV_per_atom": 0.25, "mean_states_per_eV_per_atom_in_ranges_from_the_fermi_level": {"−1.5 to 0 eV": 0.44, "−0.3 to 0 eV": 0.24, "0 to 0.3 eV": 0.34, "0 to 1.5 eV": 0.34}, "shares_at_the_fermi_level_percent": {"Ga 4p": 37, "Ca 3d": 25, "Ga 4s": 2, "the rest": 36}, "states_at_the_fermi_level_per_eV_per_atom_of_its_element": {"Ca 3d": 0.25, "Zn 3d": 0.004, "Ga 4s": 0.019, "Ga 4p": 0.37}}, "ground_state": {"method": "r²SCAN", "program": "our DFT code", "energy_above_hull_meV_per_atom": 80, "magnetic_order": "none"}, "notes_on_the_results": {"notes": ["Within 1.5 eV of the Fermi level the density of states, per eV and atom and averaged over about 0.1 eV, is highest (0.56) at −0.90 eV. It stays above half of that from −2.23 to −0.33 eV, which reaches beyond those 1.5 eV. Within 1.5 eV of the Fermi level it is lowest (0.12) at +0.85 eV."]}, "run_times": {"this_property": ["Our DFT code, r²SCAN single point with density of states, 2 runs (4 atoms, 9×9×9 k-mesh, 17×17×17 k-mesh for the density of states): 17 to 18 s each on 4 vCPUs (AMD EPYC).", "Of these, the runs added for the analysis of the shells (methods run: r²SCAN) used 72 vCPU-seconds.", "Of these, the runs added for the analysis of the Fermi level (methods run: r²SCAN) used 68 vCPU-seconds.", "A calculation may also rest on runs that weren't added for it."]}}